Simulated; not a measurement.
{"formula": "Mg2In3VS8", "space_group": "R-3m", "property": "Bader charges", "method": {"name": "r²SCAN, with Bader's analysis of the density", "program": "our DFT code", "known_error": "In our tests on over 100 crystals, our DFT code's and VASP's mean charges of an element differed by 0.01 e in the median, and by about 0.3 e at most, in perchlorates, where our DFT code's match a calculation with all the electrons."}, "notes": ["Sites are numbered by element in the order of the structure's list, and are given only where an element's atoms differ by 0.05 e or more.", "A Bader charge is not an oxidation state: in a salt it's usually smaller, and in an alloy it also counts how the atoms share the space.", "Our own script averages the atoms' charges, and gives any maximum of the density on a bond between two like atoms of a non-metal or metalloid to those atoms.", "The remaining notes are on the crystal's structure and ground state.", "r²SCAN can choose the wrong magnetic order, or give one to a crystal that really has none."], "caution": "The crystal's structure or ground state is in some doubt; see the notes after the results.", "values": {"mean_charges_e": {"Mg": 1.68, "In": 1.47, "V": 1.61, "S": -1.17}, "charges_of_unlike_sites_e": {"S1": -1.14, "S2": -1.19}, "mean_basin_volumes_Å3": {"Mg": 6.7, "In": 14.8, "V": 10.2, "S": 29.5}}, "structure": {"cell": {"a": 7.566, "c": 18.407}, "sites": [["Mg", "6c", 0, 0, 0.3755], ["In", "9d", 0.5, 0, 0.5], ["V", "3a", 0, 0, 0], ["S", "6c", 0, 0, 0.2428], ["S", "18h", 0.1528, 0.8472, 0.0807]], "relaxed_in": "r²SCAN", "starting_structure": "a calculated one from the Alexandria database"}, "ground_state": {"method": "r²SCAN", "program": "our DFT code", "energy_above_hull_meV_per_atom": 30, "magnetic_order": "antiferromagnetic"}, "notes_on_the_results": {"notes": ["The remaining notes are on the crystal's structure and ground state.", "In its magnetic order, a distortion strains the crystal by up to 0.4% and shifts atoms by up to 0.02 Å, which is averaged out in the structure that is given.", "Without a U, the gap in r²SCAN of a compound with moments on an open d shell can be several times too narrow."]}, "run_times": {"this_property": ["Our DFT code, r²SCAN single point with Bader charges (28 atoms, 64 k-points, spin-polarised): 50 s on 16 vCPUs (AMD EPYC)."]}}